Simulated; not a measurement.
{"formula": "RbBr", "space_group": "Fm-3m", "property": "relaxed structure and ground state", "method": {"name": "r²SCAN", "program": "dft", "in_general": "The crystal is relaxed with density functional theory in a plane-wave PAW code, using r²SCAN, a meta-GGA functional, with spin. DFT starts from a learned potential's guess (PET-MAD or PET-OMat) where that lies near the starting structure, and from the starting structure too where the guess goes far. A few collinear magnetic orders are tried wherever a moment survives, and the relaxation keeps the starting symmetry unless such an order lowers it. All this is at 0 K, for perfectly ordered crystals, without zero-point energy, spin–orbit coupling, a Hubbard U or long-range dispersion forces."}, "structure": {"cell": {"a": 6.926}, "sites": [["Rb", "4a", 0, 0, 0], ["Br", "4b", 0.5, 0.5, 0.5]], "relaxed_in": "r²SCAN", "starting_structure": "a measured one from the Crystallography Open Database", "before_relaxation": {"space_group": "Fm-3m", "cell": {"a": 6.877}, "sites": [["Rb", "4a", 0, 0, 0], ["Br", "4b", 0.5, 0.5, 0.5]]}}, "values": {"volume_Å3_per_atom": 41.53, "density_g_per_cm3": 3.31, "formation_energy_eV_per_atom": -1.989, "cohesive_energy_eV_per_atom": 3.03, "band_gap_eV": 4.89, "least_direct_gap_eV": 4.89, "magnetic_order": "none"}, "measured": ["Measured at an unlisted temperature: a = 6.877 Å (source paper unknown; COD 9009737). That cell is probably in the old kX units, and so may be 0.2% too short. The relaxed volume is 2.1% larger.", "That cell is probably in kX units, and so 0.2% too short, which makes its volume 0.6% too small."], "notes_on_the_results": {"notes": ["Relaxed RbBr: space group Fm-3m, 2 atoms in the primitive cell, 41.53 Å³ per atom, 3.31 g/cm³", "Neighbours: Rb has 6 Br at 3.46 Å [RbBr₆ octahedron]. Br has 6 Rb at 3.46 Å.", "Formation energy: −1.989 eV per atom, from bcc Rb (space group Im-3m) and solid Br₂ (space group Cmce).", "Magnetism: no moments survive from a start with parallel spins.", "Band gap (r²SCAN): 4.89 eV, direct, at Γ."]}, "run_times": {"this_calculation": ["r²SCAN single point (2 atoms, 5×5×5 k-mesh, spin-polarised): 2 s on 4 vCPUs (Intel Xeon).", "r²SCAN relaxation, 2 runs (2 atoms): 2 s (5×5×5 k-mesh, 4 steps) and 2 s (8×8×8 k-mesh, 2 steps) on 4 vCPUs (Intel Xeon).", "r²SCAN single point with band energies, 2 runs (2 atoms, 5×5×5 k-mesh): 1 s (bands at 47 k-points) and 1 s (bands at 2 k-points) on 4 vCPUs (Intel Xeon).", "Together these used 32 vCPU-seconds."]}}